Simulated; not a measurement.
{"formula": "ZnSnP2", "space_group": "I-42d", "property": "the thermal expansion, the Grüneisen parameter, and the volume and bulk modulus when warm", "method": {"name": "quasi-harmonic phonons, starting from the crystal as relaxed in r²SCAN", "program": "The DFT code; the learned potential PET-OMAD; the learned potential PET-MAD; the learned potential PET-OMat", "settings": {"functional": "PBEsol", "axes": false}, "run_in": "PBEsol", "by_quantity": ["bulk modulus: PBEsol, Reuss's bound at 300 K, on the crystal relaxed again in that", "Grüneisen parameter: PBEsol, quasi-harmonic to first order, at 300 K, on the crystal relaxed again in that", "heat capacity: PBEsol, quasi-harmonic to first order, at constant pressure, with the electrons' part, if any, at 300 K, on the crystal relaxed again in that", "linear thermal expansion: PBEsol, quasi-harmonic to first order, at 300 K, on the crystal relaxed again in that; a mean over directions", "mean linear thermal expansion: PBEsol, quasi-harmonic to first order, on the crystal relaxed again in that; a mean over directions"], "in_general": "Phonons at a few wavevectors are calculated with the crystal pulled and pushed, after relaxing it in the chosen functional. Grüneisen's relation gives the expansion, at the volume of 0 K. Further anharmonicity and magnetic disorder are left out. For 50 simple crystals at 300 K, PBEsol and r²SCAN were typically 5–10% off measurement, and one time in ten a quarter off (Adachi, 2009; Corruccini and Gniewek, 1961; others). The DFT code gives the forces and stresses. Our own scripts take the compliance and the phonons by finite differences, and sum over the modes. Learned potentials, on structures that they relaxed, usually guide the choice of wavevectors and swelling.", "caveats": ["Learned potentials only chose its wavevectors and screened its stability.", "This first-order formula was chosen here over the full quasi-harmonic one because it matched measured expansions better, and this crystal may have been among those compared."]}, "caution": "Some of these results are doubtful; see the notes after them.", "values": {"mean_linear_thermal_expansion_at_300_K_by_PBEsol_in_10⁻⁶/K": 5.9, "mean_linear_thermal_expansion_from_300_to_1000_K_by_PBEsol_in_10⁻⁶/K": 6.7, "mean_Grüneisen_parameter_at_300_K_by_PBEsol": 0.77, "thermal_pressure_coefficient_at_300_K_by_PBEsol_in_MPa/K": 1.27, "Reuss_bulk_modulus_at_300_K_by_PBEsol_in_GPa": "71.0 (and 73.1 at 0 K without vibrations)", "heat_capacity_at_constant_pressure_at_300_K_by_PBEsol_in_J/(K·mol_of_atoms)": 22.5, "volume_at_300_K_with_vibrations_by_PBEsol_in_Å³_per_atom": "22.44 (and 22.28 without them)", "mean_linear_thermal_expansion_at_300_K_in_the_full_quasi-harmonic_approximation_by_PBEsol_in_10⁻⁶/K": 6.1, "share_of_the_positive_part_of_the_expansion_at_300_K_that_modes_with_a_negative_Grüneisen_parameter_cancel_by_PBEsol_in_%": 11}, "structure": {"cell": {"a": 5.651, "c": 11.324}, "sites": [["Zn", "4a", 0, 0, 0], ["Sn", "4b", 0, 0, 0.5], ["P", "8d", 0.2283, 0.25, 0.125]], "relaxed_in": "r²SCAN", "starting_structure": "a calculated one from the Materials Project"}, "notes_on_the_results": {"notes": ["Thermal expansion, quasi-harmonic to first order, in the DFT code with PBEsol, after relaxing the crystal again in that method, to 22.28 Å³ per atom. The phonons are frozen waves at 3 special wavevectors, in supercells of up to 32 atoms, with the crystal pulled and pushed by up to 0.8%. As a check, another set that samples the zone more coarsely (3 special wavevectors, in supercells of up to 32 atoms) gives a mean coefficient of 5.8 × 10⁻⁶/K and a mean Grüneisen parameter of 0.75. Both sets were chosen by the learned potentials PET-OMAD and PET-MAD, which give 5.2 and 6.1 × 10⁻⁶/K for the mean coefficient, on structures that the potentials relaxed and DFT didn't.", "At 300 K the mean linear coefficient is 5.9 × 10⁻⁶/K. The mean coefficient is 1.8 at 100 K, 4.8 at 200 K, 6.4 at 400 K, 6.6 at 500 K, 6.8 at 700 K, 6.9 at 1000 K and 7.0 at 1300 K, and averages 6.7 from 300 to 1000 K. The modes and the stiffness are kept as at 0 K, so a real crystal's coefficient usually rises further when hot.", "At 300 K the coefficient is the mean Grüneisen parameter, 0.77, times the heat capacity, 1.66 J/(K cm³), over three times the bulk modulus, 71.8 GPa by Reuss's bound, all at the volume that zero-point motion gives at 0 K. The first two multiply to the thermal pressure coefficient, by which the pressure rises at fixed volume: 1.27 MPa/K. The full quasi-harmonic approximation, which lets the crystal soften as it swells and here, as a simplification, takes each frequency as a straight line in the strain, gives 6.1 × 10⁻⁶/K, and in insulators tends to overshoot.", "The lower half of the modes, at 108 cm⁻¹ on average and with 43% of their kinetic energy on Zn, have a Grüneisen parameter of 0.24, and add 1.0 × 10⁻⁶/K to the mean coefficient. For the upper half (324 cm⁻¹, 86% on P) those are 1.40 and 4.9. In the coarser set of wavevectors the parameters differ from these by up to 0.03, and the frequencies by up to 1%. Modes with a negative Grüneisen parameter cancel 11% of what the rest adds. In the coarser set that share is 14%.", "Zero-point motion changes the static crystal's volume by +0.47%, and warming to 300 K by a further +0.28%, which makes 22.44 Å³ per atom. That takes the bulk modulus from the static crystal's 73.1 GPa to 71.0. The heat capacity at 300 K is 22.4 J/(K·mol of atoms) at constant volume, and 22.5 at constant pressure.", "The calculated modes' frequencies follow, in cm⁻¹ at the volume of 0 K, with each one's Grüneisen parameter under an even pressure in brackets. At q = (1/4, 0, 1/4), which stands for 25.0% of the zone: 42 (−0.02), 51 (0.26), 77 (0.37), 87 (0.08), 89 (−0.35), 91 (−0.24), 96 (−0.20), 104 (0.06), 112 (0.19), 168 (1.33), 174 (1.33), 184 (1.28), 301 (1.52), 303 (1.35), 309 (1.35), 314 (1.54), 316 (1.51), 318 (1.64), 323 (1.32), 326 (1.32), 342 (1.33), 343 (1.13), 346 (1.35), 348 (1.35). At q = (1/4, 0, 3/4), which stands for 25.0% of the zone: 59 (−0.25), 73 (−0.09), 80 (−0.45), 82 (−0.52), 83 (−0.60), 86 (−0.53), 91 (−0.11), 103 (−0.09), 121 (1.19), 158 (1.24), 177 (1.29), 184 (1.33), 304 (1.58), 311 (1.57), 313 (1.43), 314 (1.55), 317 (1.41), 320 (1.52), 324 (1.38), 324 (1.28), 337 (1.26), 341 (1.25), 343 (1.20), 345 (1.32). At q = (1/2, 1/4, 1/4), which stands for 50.0% of the zone: 65 (−0.78), 69 (−0.50), 74 (−0.65), 77 (−0.19), 85 (0.08), 88 (−0.25), 94 (0.06), 109 (0.16), 142 (1.16), 164 (1.10), 170 (1.21), 173 (1.33), 300 (1.55), 306 (1.53), 310 (1.52), 314 (1.57), 317 (1.41), 320 (1.44), 322 (1.28), 324 (1.31), 340 (1.24), 342 (1.28), 344 (1.31), 347 (1.37). Here q is in the reciprocal axes of the conventional cell.", "In DFT the crystal is stable at the wavevectors that were calculated, near the volume that zero-point motion gives it, and hasn't been tested elsewhere. It is stable throughout the zone in the learned potentials PET-OMAD, PET-MAD and PET-OMat, on structures that the potentials relaxed and DFT didn't. Left out are defects, melting and other changes of phase, and any anharmonicity beyond the modes' shift with strain."]}, "run_times": {"this_calculation": ["PBEsol single point, 13 runs (8 atoms): from 4 s (75 k-points) to 11 s (288 k-points) on 4 vCPUs, summing to 88 s.", "PBEsol single point, 126 runs (32 atoms): from 24 s (72 k-points) to 90 s (96 k-points) on 16 vCPUs, summing to 86 min.", "PBEsol relaxation (8 atoms, 5×5×5 k-mesh, 4 steps): 11 s on 4 vCPUs (AMD EPYC).", "The learned potential PET-OMAD, relaxation, and quasi-harmonic phonons in supercells (8-atom unit cell): 65 s on 4 vCPUs (AMD EPYC).", "The learned potential PET-MAD, relaxation, and quasi-harmonic phonons in supercells (8-atom unit cell): 91 s on 4 vCPUs (AMD EPYC).", "The learned potential PET-OMat, relaxation, and quasi-harmonic phonons in supercells (8-atom unit cell): 61 s on 4 vCPUs (AMD EPYC).", "Together these used 23 vCPU-hours."]}}